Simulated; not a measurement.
{"material": "amorphous Al₇₂Si₂₈ oxide", "family": "silicate glasses and oxynitrides", "design": {"base": "Al", "second": "Si", "second_percent": 28, "third": null, "third_percent": 0, "fourth": null, "fourth_percent": 0, "nitrogen": 0}, "nominal_atomic_percent": {"Al": 27.27, "O": 62.12, "Si": 10.61}, "method": "One cell of this glass, which learned potentials quenched from the melt and DFT then relaxed. One cell's values scatter about the glass's. Springs kept the hot anions from pairing. So fast a quench leaves more disorder than a real glass has, and the composition may really crystallise or unmix. VASP then calculated the cells in r²SCAN+rVV10 at one k-point, without spin. A cell counts as relaxed if no force is over 0.15 eV/Å. A learned potential proposes how the ions follow a strain or a field, and directions in which it slides are pinned. That can leave one cell's modulus a fifth too high. The moduli are Voigt's averages, an upper bound. Neighbours are counted within 1.32 times the cation's usual distance to its three nearest anions, and their means are over the cations. The mean bond length averages each kind of bond's median. The formation energy is from the elements' crystals and molecules, whose runs had their own cutoff and k-meshes, with no correction. The electrons' responses are plain r²SCAN's. The spectrum is of independent electrons on a finer mesh, with the empty bands raised by HSE06's shift. Tauc's line is fitted where α is 30,000 to 200,000 per cm, and no gap is given where it ends well below the cells' lowest transitions. The index is at 633 nm, from ε∞ in a finite field, with that spectrum's dispersion.", "check_against_measurements": {"summary": "Against measurements on dense films and bulk glasses of oxides and oxynitrides, this method's mean error, and its root-mean-square error in a change, were: density 1% low and 5% (45 cases); Young's modulus 18% low and 21% (29 cases); index 1% high and 3% (34 cases); dielectric constant κ 3% low and 37% (76 cases); Tauc gap 13% low and 23% (31 cases, and 1 with no value). Over amorphous materials of all sorts, they were 1% high and 2% for 50 bond lengths, and 1% high and 13% for 53 coordination numbers. No formation energy or thermal conductivity was compared.", "properties": {"density": {"bar": "met", "least_change_taken_as_resolved": "12%"}, "Young's modulus": {"bar": "missed, with an error in a change of 21% (23% among films), against a bar of 11% and 64% for predicting no change", "least_change_taken_as_resolved": "26%"}, "refractive index": {"bar": "missed, with an error in a change of 4.1% among films, against a bar of 3.5% and 19% for predicting no change", "least_change_taken_as_resolved": "7%"}, "dielectric constant κ": {"bar": "missed, with an error in a change of 37% (45% among films), against a bar of 15% and 90% for predicting no change", "least_change_taken_as_resolved": "57%"}, "Tauc gap": {"bar": "missed, with an error in a change of 23%, against a bar of 9% and 39% for predicting no change", "least_change_taken_as_resolved": "26%"}, "mean bond length": {"bar": "missed, with an error in a change of 2.7% among films, against a bar of 2% and 22% for predicting no change", "least_change_taken_as_resolved": "4%"}, "mean coordination number": {"bar": "missed, with an error in a change of 13% (15% among films), against a bar of 10% and 69% for predicting no change", "least_change_taken_as_resolved": "17%"}}}, "atoms_in_the_cell": {"Al": 28, "O": 64, "Si": 11}, "density_g_per_cm3": 2.831, "youngs_modulus_gpa": 119.915, "mean_coordination": 4.308, "mean_bond_length_angstrom": 1.753, "formation_energy_ev_per_atom": -3.116, "static_dielectric_constant": 6.783, "refractive_index": 1.605, "tauc_gap_ev": 5.974, "bulk_modulus_gpa": 84.679, "shear_modulus_gpa": 47.435, "electronic_dielectric_constant": 2.542, "hse06_gap_between_levels_at_gamma_ev": 5.339, "failures": [], "structure_from_the_learned_potential": {"cubic_cell_side_angstrom": 10.716, "positions_angstrom": {"Al": [[1.091, 4.368, 0.229], [6.074, 5.656, 0.933], [7.584, 6.137, 3.735], [4.352, 10.21, 6.465], [3.86, 3.558, 1.143], [2.14, 7.079, 0.412], [4.896, 3.626, 9.435], [7.997, 10.318, 9.279], [1.134, 9.903, 2.883], [8.698, 3.788, 0.199], [7.59, 8.034, 0.145], [9.329, 10.224, 6.68], [3.737, 5.284, 5.434], [9.866, 4.954, 8.691], [2.655, 5.509, 8.415], [10.062, 7.386, 2.2], [1.924, 5.594, 2.824], [7.019, 3.129, 2.438], [6.386, 1.074, 7.912], [6.303, 8.425, 2.596], [10.504, 1.317, 5.134], [1.76, 0.081, 7.518], [2.375, 1.304, 4.719], [2.719, 8.226, 8.401], [5.579, 6.612, 8.803], [2.491, 2.211, 9.481], [5.613, 10.688, 0.331], [8.43, 7.36, 8.0]], "O": [[1.23, 2.766, 10.481], [4.645, 3.923, 4.93], [1.077, 9.069, 7.697], [4.778, 8.561, 3.304], [8.071, 0.284, 7.658], [9.247, 10.5, 4.941], [0.776, 5.078, 3.991], [4.6, 6.471, 6.333], [2.205, 8.554, 10.164], [9.225, 2.435, 4.88], [2.096, 2.013, 7.715], [3.276, 3.908, 8.845], [6.587, 7.51, 7.634], [9.367, 4.957, 5.625], [2.305, 4.311, 1.676], [6.455, 2.129, 3.84], [8.502, 3.525, 9.173], [10.188, 6.763, 8.393], [6.528, 9.201, 1.003], [7.693, 8.785, 3.551], [1.82, 5.727, 10.065], [2.535, 4.602, 6.562], [1.238, 2.555, 5.441], [0.253, 7.066, 5.696], [4.765, 4.762, 0.196], [3.195, 6.267, 3.948], [1.425, 10.264, 1.24], [6.413, 6.82, 10.362], [7.662, 4.337, 3.819], [6.256, 2.669, 8.665], [7.443, 3.534, 6.558], [8.224, 8.594, 9.343], [5.377, 8.964, 5.821], [7.286, 4.401, 1.072], [5.282, 0.912, 6.672], [3.876, 6.852, 8.908], [0.061, 0.523, 6.756], [0.899, 6.681, 1.725], [2.738, 0.105, 5.915], [8.745, 0.246, 2.482], [8.837, 0.364, 10.562], [9.367, 6.491, 3.59], [1.828, 6.877, 7.621], [8.224, 5.53, 8.063], [0.375, 4.058, 7.765], [3.399, 7.049, 1.623], [6.487, 6.617, 2.388], [3.963, 10.275, 0.504], [10.278, 8.992, 3.003], [5.099, 3.505, 2.396], [3.577, 9.616, 7.914], [4.044, 2.336, 10.55], [0.939, 0.615, 3.896], [8.861, 7.421, 1.047], [5.876, 4.905, 8.517], [9.384, 8.504, 6.969], [3.694, 1.761, 3.747], [10.102, 4.787, 10.588], [6.272, 0.018, 9.405], [2.199, 8.676, 3.461], [2.082, 0.379, 9.461], [6.615, 1.221, 1.164], [8.704, 2.544, 1.478], [6.917, 6.786, 5.159]], "Si": [[8.909, 9.792, 3.537], [2.441, 10.134, 0.018], [7.276, 4.051, 8.117], [0.33, 7.642, 7.257], [10.382, 5.883, 4.797], [1.529, 3.322, 6.888], [5.843, 7.483, 6.116], [3.444, 7.753, 3.112], [4.963, 2.735, 3.914], [8.245, 0.999, 1.176], [8.37, 3.71, 5.232]]}}, "structure_relaxed_by_dft": {"cubic_cell_side_angstrom": 10.7, "positions_angstrom": {"Al": [[1.071, 4.312, 0.238], [6.039, 5.664, 0.916], [7.572, 6.127, 3.71], [4.378, 10.158, 6.541], [3.85, 3.514, 1.158], [2.179, 7.018, 0.391], [4.88, 3.64, 9.426], [7.963, 10.334, 9.249], [1.15, 9.879, 2.847], [8.664, 3.8, 0.204], [7.568, 8.024, 0.138], [9.23, 10.243, 6.626], [3.749, 5.301, 5.419], [9.839, 4.985, 8.697], [2.608, 5.465, 8.403], [10.068, 7.359, 2.168], [1.888, 5.524, 2.841], [6.981, 3.09, 2.422], [6.334, 1.112, 7.919], [6.291, 8.425, 2.593], [10.481, 1.323, 5.087], [1.59, 0.161, 7.532], [2.395, 1.226, 4.817], [2.761, 8.176, 8.387], [5.545, 6.637, 8.758], [2.496, 2.2, 9.457], [5.608, 0.001, 0.358], [8.405, 7.381, 7.984]], "O": [[1.213, 2.71, 10.461], [4.656, 3.929, 4.936], [1.141, 9.08, 7.689], [4.778, 8.517, 3.324], [7.989, 0.305, 7.618], [9.232, 10.501, 4.891], [0.757, 5.047, 4.027], [4.576, 6.551, 6.27], [2.211, 8.508, 10.145], [9.216, 2.452, 4.849], [1.988, 2.028, 7.722], [3.256, 3.862, 8.813], [6.573, 7.522, 7.6], [9.315, 4.966, 5.621], [2.288, 4.261, 1.68], [6.483, 2.114, 3.879], [8.494, 3.557, 9.157], [10.158, 6.794, 8.392], [6.528, 9.208, 1.003], [7.694, 8.782, 3.518], [1.791, 5.664, 10.054], [2.54, 4.601, 6.537], [1.239, 2.528, 5.436], [0.224, 7.08, 5.691], [4.74, 4.73, 0.218], [3.189, 6.223, 3.898], [1.414, 10.265, 1.198], [6.382, 6.824, 10.327], [7.631, 4.334, 3.792], [6.253, 2.698, 8.683], [7.415, 3.532, 6.546], [8.18, 8.614, 9.324], [5.483, 9.047, 5.752], [7.233, 4.383, 1.058], [5.188, 0.963, 6.714], [3.836, 6.743, 8.926], [10.675, 0.553, 6.743], [0.934, 6.649, 1.732], [2.711, 0.049, 6.07], [8.806, 0.242, 2.424], [8.831, 0.435, 10.49], [9.356, 6.479, 3.56], [1.805, 6.86, 7.619], [8.199, 5.558, 8.056], [0.378, 4.13, 7.746], [3.467, 7.044, 1.565], [6.488, 6.62, 2.361], [3.963, 10.258, 0.522], [10.286, 8.962, 2.975], [5.066, 3.413, 2.423], [3.909, 9.34, 7.981], [4.034, 2.314, 10.535], [0.982, 0.566, 3.927], [8.866, 7.415, 1.01], [5.846, 4.924, 8.486], [9.38, 8.542, 6.975], [3.736, 1.669, 3.877], [10.083, 4.782, 10.593], [6.257, 0.078, 9.419], [2.204, 8.64, 3.407], [2.149, 0.334, 9.381], [6.632, 1.247, 1.197], [8.715, 2.569, 1.49], [6.926, 6.792, 5.137]], "Si": [[8.919, 9.772, 3.488], [2.456, 10.085, 10.696], [7.253, 4.076, 8.102], [0.337, 7.662, 7.254], [10.341, 5.885, 4.799], [1.502, 3.348, 6.864], [5.853, 7.536, 6.07], [3.452, 7.712, 3.07], [4.977, 2.69, 3.974], [8.272, 1.028, 1.155], [8.33, 3.709, 5.207]]}}, "run_times": ["melt and quench on the learned potential PET-MAD-S 1.6 (with VASP's single points, to correct its pressure), 6 runs (100 to 103 atoms): 3,840 to 7,487 s each on 4 vCPUs (AMD EPYC, Intel Xeon).", "r²SCAN+rVV10 relaxation in VASP, 6 runs (100 to 103 atoms): 151 to 391 s each on 16 vCPUs (AMD EPYC, Intel Xeon).", "r²SCAN response to a field in VASP, 4 runs (103 atoms): 762 to 885 s each on 16 vCPUs (AMD EPYC).", "r²SCAN+rVV10 force constants in VASP, 4 runs (103 atoms): 312 to 561 s each on 16 vCPUs (AMD EPYC, Intel Xeon).", "r²SCAN+rVV10 elastic constants in VASP, with no result: 864 s on 16 vCPUs (AMD EPYC).", "HSE06 levels in VASP, 4 runs (103 atoms): 114 to 508 s each on 16 vCPUs (AMD EPYC).", "r²SCAN optical spectrum in VASP, 4 runs (103 atoms): 304 to 614 s each on 16 vCPUs (AMD EPYC, Intel Xeon).", "r²SCAN+rVV10 elastic constants in VASP, 5 runs (100 to 103 atoms): 662 to 899 s each on 16 vCPUs (AMD EPYC, Intel Xeon)."]}